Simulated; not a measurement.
{"formula": "La2Pd6Zn", "space_group": "P-3m1", "property": "phonon-limited electrical resistivity", "method": {"name": "Harmonic phonons and their coupling to the electrons by linear response in r²SCAN, without spin–orbit coupling, and then the Boltzmann equation, whose result our own script scales to the converged plasma energy", "program": "dft", "known_error": "In our tests it gave 0.35 to 1.6 times the measured resistivities of 37 compounds, and typically 0.85 times."}, "notes": ["The mesh of phonons stands for a supercell 12 Å wide. The electrons' smearing of 0.4 eV, with which the phonons were calculated, can hide a weak charge-density wave. For the sums over the Fermi surface, the phonons and their coupling were interpolated onto a much denser mesh.", "The resistivity that is given without an axis is the inverse of the conductivity's mean over directions, the mean free path is a mean too, and the plasma energy a root mean square.", "In our tests on 20 superconductors, λ in r²SCAN was typically 1.5 times the value inferred from experiment."], "caution": "Some of these results are doubtful; see the notes after them.", "structure": {"cell": {"a": 5.76, "c": 5.927}, "sites": [["La", "2d", "1/3", "2/3", 0.1935], ["Pd", "6i", 0.1717, 0.8283, 0.6888], ["Zn", "1a", 0, 0, 0]], "relaxed_in": "r²SCAN", "starting_structure": "a calculated one from the Alexandria database"}, "values": {"resistivity_300K_microohm_cm": 13, "resistivity_by_axis_300K_microohm_cm": {"a": 18, "c": 8.4}, "resistivity_rise_300K_percent_per_K": 0.35, "resistivity_77K_microohm_cm": 2.5, "resistivity_of_8nm_wire_along_best_of_three_axes_300K_microohm_cm": 17, "current_weighted_mean_free_path_300K_nm": 19, "drude_lifetime_300K_fs": 26, "electronic_thermal_conductivity_by_wiedemann_franz_300K_W_per_m_K": 57, "plasma_energy_eV": 3.8, "plasma_energy_by_axis_eV": {"a": 3.1, "c": 4.9}, "root_mean_square_fermi_speed_1e6_m_per_s": 0.64, "states_of_both_spins_at_fermi_level_per_eV_per_atom": 0.26, "electron_phonon_coupling_lambda": 0.16, "transport_electron_phonon_coupling": 0.16, "phonon_energy_below_which_half_of_the_transport_coupling_lies_meV": 11, "phonon_energy_below_which_half_of_the_resistivity_at_77K_lies_meV": 10}, "ground_state": {"method": "r²SCAN", "program": "dft", "energy_above_hull_meV_per_atom": 19, "magnetic_order": "none"}, "notes_on_the_results": {"notes": ["In μΩ cm, the resistivity is 1207 times the transport coupling, λ_tr, over the square of the plasma energy in eV, times 0.98 for how fully 300 K excites the phonons, and times 0.99 for the rest: the current favours the states that scatter least, and the bands change within kT of the Fermi level. The rise with temperature and the value at 77 K are by Ziman's formula, which at 77 K lay 10 to 80% above the full Boltzmann equation in our tests.", "The wire is a square one along c, the best of three directions at right angles, whose walls scatter every electron diffusely. Wires in other directions may differ: in our two tests on cubic metals, they gave up to 7% more in NiAl, and about twice as much in ReO₃.", "The mean free path isn't scaled to the converged plasma energy, and its convergence with the mesh for the Fermi surface wasn't checked. With an eighth of the points on the mesh for the Fermi surface, the resistivity comes out within 1%, and the wire's differs by 1%. The full mesh's density of states is within 3% of the converged one. The phonons' own mesh wasn't refined. The phonons were calculated directly at none of the wavevectors that would double the primitive cell, so an instability there could be missed."]}, "run_times": {"this_property": ["r²SCAN single point, 2 runs (9 atoms): 7 s (4×4×4 k-mesh) and 12 s (675 k-points) on 4 vCPUs.", "r²SCAN relaxation (9 atoms, 336 k-points, 2 steps): 18 s on 4 vCPUs (Intel Xeon).", "r²SCAN DFPT electron–phonon coupling with its ground state, Boltzmann resistivity and Eliashberg equations (9 atoms, 243 k-points, 9-point q-mesh, 4,608-point fine k- and q-mesh): 20 min on 60 vCPUs (AMD EPYC).", "Together these used 20 vCPU-hours."]}}